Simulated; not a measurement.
{"formula": "LiAc2USe6", "space_group": "R3", "property": "Bader charges", "method": {"name": "r²SCAN+rVV10, with Bader's analysis of the density", "program": "our DFT code", "known_error": "In our tests on over 100 crystals, our DFT code's and VASP's mean charges of an element differed by 0.01 e in the median, and by about 0.3 e at most, in perchlorates, where our DFT code's match a calculation with all the electrons."}, "notes": ["A Bader charge is not an oxidation state: in a salt it's usually smaller, and in an alloy it also counts how the atoms share the space.", "Our own script averages the atoms' charges, and gives any maximum of the density on a bond between two like atoms of a non-metal or metalloid to those atoms.", "The values leave out spin–orbit coupling.", "The remaining notes are on the crystal's structure and ground state.", "A partly filled 5f shell has several states in r²SCAN, and a calculation can end in one that is up to 0.1 eV per atom above the lowest, with another gap and another ranking of the magnetic orders.", "The ground state's moments on uranium are the spins alone, without the orbital moments that spin–orbit coupling brings. The real moments on uranium, and their order, may be quite different, or they may vanish.", "r²SCAN puts the filled 5f levels of uranium too high and the empty ones too low, so the real gap may be much wider than r²SCAN's.", "With spin–orbit coupling a gap in r²SCAN+rVV10 is usually too narrow, so it needn't be nearer the real one than the gap without.", "r²SCAN+rVV10 can choose the wrong magnetic order, or give one to a crystal that really has none."], "caution": "The crystal's structure or ground state is in some doubt; see the notes after the results.", "values": {"mean_charges_e": {"Li": 0.89, "Ac": 2.06, "U": 1.97, "Se": -1.16}, "mean_basin_volumes_Å3": {"Li": 3.6, "Ac": 27.2, "U": 19.0, "Se": 33.9}}, "structure": {"cell": {"a": 7.472, "c": 17.414}, "sites": [["Li", "3a", 0, 0, 0], ["Ac", "3a", 0, 0, 0.226], ["Ac", "3a", 0, 0, 0.7395], ["U", "3a", 0, 0, 0.5046], ["Se", "9b", 0.0095, 0.4137, 0.756], ["Se", "9b", 0.0094, 0.6005, 0.2618]], "relaxed_in": "r²SCAN+rVV10", "starting_structure": "a calculated one from the Alexandria database"}, "ground_state": {"method": "r²SCAN+rVV10", "program": "our DFT code", "energy_above_hull_meV_per_atom": 94, "magnetic_order": "antiferromagnetic"}, "notes_on_the_results": {"notes": ["The remaining notes are on the crystal's structure and ground state.", "The ground state's band edges weren't searched for again with spin–orbit coupling, so its gap with that may be too wide."]}, "run_times": {"this_property": ["Our DFT code, r²SCAN+rVV10 single point with Bader charges (20 atoms, 81 k-points, spin-polarised): 3.0 min on 16 vCPUs (Intel Xeon)."]}}